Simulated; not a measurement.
{"formula": "K2MnPO3F4", "space_group": "P2_1/c", "property": "band gap", "method": {"name": "HSE06, without phonons or spin–orbit coupling", "program": "dft", "known_error": "In our tests on 44 magnetic insulators of 3d metals, HSE06 missed the measured gap, mostly an edge of absorption, by 0.7 eV on average, and was usually too wide."}, "notes": ["Excitations within a partly filled d shell can absorb light far below this gap.", "Coordinates of k are in the reciprocal axes of the conventional cell.", "The remaining notes are on the crystal's structure and ground state.", "r²SCAN+U can choose the wrong magnetic order, or give one to a crystal that really has none."], "caution": "The crystal's structure or ground state is in some doubt; see the notes after the results.", "structure": {"cell": {"a": 6.78, "b": 7.499, "c": 13.894, "beta": 104.52}, "sites": [["K", "4e", 0.1038, 0.3405, 0.2538], ["K", "4e", 0.4897, 0.251, 0.558], ["Mn", "2a", 0, 0, 0], ["Mn", "2c", 0, 0, 0.5], ["P", "4e", 0.2911, 0.7393, 0.154], ["O", "4e", 0.1468, 0.6026, 0.6259], ["O", "4e", 0.2675, 0.5997, 0.0715], ["O", "4e", 0.3015, 0.6721, 0.2557], ["F", "4e", 0.1134, 0.0558, 0.3964], ["F", "4e", 0.0943, 0.254, 0.0667], ["F", "4e", 0.2332, 0.5026, 0.4546], ["F", "4e", 0.4917, 0.1809, 0.8463]], "relaxed_in": "r²SCAN+U (U = 1.7 eV on Mn)", "starting_structure": "a measured one from the Crystallography Open Database"}, "values": {"band_gap_eV": 3.74, "gap_type": "direct", "valence_top_at": "zone-boundary point k = (0.5, 0.5, 0)", "conduction_bottom_at": "zone-boundary point k = (0.5, 0.5, 0)", "least_direct_gap_eV": 3.74, "sizes_of_the_largest_moments_within_atomic_spheres_μB": {"Mn": 3.28}}, "ground_state": {"method": "r²SCAN+U", "program": "dft", "energy_above_hull_meV_per_atom": 0, "band_gap_eV": 2.0, "magnetic_order": "antiferromagnetic"}, "notes_on_the_results": {"notes": ["The conduction bands are as low at the zone-boundary point k = (0.5, 0, 0), to within 0.01 eV.", "The remaining notes are on the crystal's structure and ground state.", "The crystal's relaxation moved far from the starting structure."]}, "run_times": {"this_property": ["HSE06 single point with band energies (44 atoms, 12 k-points, bands at 6 k-points, spin-polarised): 72 s on 32 vCPUs (AMD EPYC)."]}}